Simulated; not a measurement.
{"formula": "Sr10O(PO4)6", "space_group": "P3", "property": "piezoelectric response", "method": {"name": "r²SCAN, from the Berry phases and stresses of strained cells, the Born charges and the vibrations at Γ, at 0 K", "program": "dft", "known_error": "In our tests of r²SCAN on three crystals like wurtzite, d₃₃ was 2 to 20% from the measured one, and a soft crystal's coefficients, or those whose electrons' and atoms' parts largely cancel, can be much further off."}, "notes": ["The remaining notes are on the crystal's structure and ground state.", "The gap in r²SCAN is typically 20 to 30% too narrow, by our tests."], "caution": "Some of these results are doubtful; see the notes after them.", "values": {"largest_longitudinal_e_C_per_m2": null, "largest_longitudinal_d_pC_per_N": null, "largest_shear_d_pC_per_N": null, "size_of_hydrostatic_d_pC_per_N": null, "largest_longitudinal_g_mV_m_per_N": null, "largest_thickness_coupling_k2_percent": null, "largest_shear_thickness_coupling_k2_percent": null, "largest_clamped_film_e31f_C_per_m2": null, "largest_harvesting_figure_GPa": null, "e_C_per_m2": null, "d_pC_per_N": null}, "structure": {"cell": {"a": 9.744, "c": 7.264}, "sites": [["Sr", "1a", 0, 0, 0], ["Sr", "1a", 0, 0, 0.4913], ["Sr", "1b", "1/3", "2/3", 0.0292], ["Sr", "1b", "1/3", "2/3", 0.5213], ["Sr", "3d", 0.4107, 0.3492, 0.7672], ["Sr", "3d", 0.4299, 0.1086, 0.2547], ["P", "3d", 0.027, 0.3039, 0.7613], ["P", "3d", 0.0727, 0.7083, 0.2644], ["O", "1c", "2/3", "1/3", 0.164], ["O", "3d", 0.038, 0.611, 0.0851], ["O", "3d", 0.0954, 0.8799, 0.7281], ["O", "3d", 0.1448, 0.4837, 0.7727], ["O", "3d", 0.1833, 0.1831, 0.254], ["O", "3d", 0.1952, 0.4496, 0.2867], ["O", "3d", 0.3054, 0.0687, 0.94], ["O", "3d", 0.3649, 0.0951, 0.6074], ["O", "3d", 0.4063, 0.4075, 0.4288]], "relaxed_in": "r²SCAN", "starting_structure": "a calculated one from the Materials Project"}, "ground_state": {"method": "r²SCAN", "program": "dft", "energy_above_hull_meV_per_atom": 14, "magnetic_order": "none"}, "notes_on_the_results": {"notes": ["No reliable coefficients were found. The lowest vibration at Γ has a frequency of 17i cm⁻¹, which is within its error of zero, so the calculation can't tell whether the crystal would distort. That vibration's kinetic energy is 50% Sr and 46% O."]}, "run_times": {"this_property": ["r²SCAN DFPT Γ-point phonons, permittivity and Born charges with their ground state (41 atoms, 18 k-points, further k-points of its own for the field's response): 4.3 min on 16 vCPUs (Intel Xeon)."]}}